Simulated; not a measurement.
{"formula": "Ag3Sb", "space_group": "Pmm2", "property": "plasma frequency and Fermi velocity", "method": {"name": "r²SCAN", "program": "The DFT code and BoltzTraP2 26.3.1", "known_error": "In our tests on 28 metals, its plasma frequencies missed the measured ones by 13% in the median and were mostly too high, most of all in the magnets Fe and FeSn, at 1.7 and 2.6 times the measured."}, "notes": ["BoltzTraP2 interpolated the bands from 415 irreducible k-points. The sums over the Fermi surface are at 300 K, without spin–orbit coupling. The plasma frequency is Drude's, unscreened. All electrons are taken to have one mean free path λ, which isn't calculated. Correlations that make electrons heavier are left out.", "The remaining notes are on the crystal's structure and ground state.", "A real form can lie above another if it is made at high pressure or temperature. DFT can also misrank two forms, as r²SCAN puts rutile above anatase, and hcp Co above bcc."], "values": {"plasma_frequency_eV": 6.15, "rms_fermi_velocity_1e5_m_per_s": 10.2, "resistivity_times_mean_free_path_1e-16_ohm_m2": 13.8, "lowest_plasma_frequency_eV": 5.47, "highest_plasma_frequency_eV": 6.76, "resistivity_times_mean_free_path_along_best_axis_1e-16_ohm_m2": 11.6, "resistivity_times_mean_free_path_along_worst_axis_1e-16_ohm_m2": 16.2}, "structure": {"cell": {"a": 3.261, "b": 4.681, "c": 5.165}, "sites": [["Ag", "1a", 0, 0, 0], ["Ag", "1b", 0, 0.5, 0.329], ["Ag", "1c", 0.5, 0, 0.4712], ["Sb", "1d", 0.5, 0.5, 0.82]], "relaxed_in": "r²SCAN", "starting_structure": "a calculated one from the Materials Project"}, "ground_state": {"method": "r²SCAN", "program": "dft", "energy_above_hull_meV_per_atom": 115, "magnetic_order": "none"}, "notes_on_the_results": {"notes": ["The plasma frequency is 6.76 eV along a, 6.15 along b and 5.47 along c, with a root mean square of 6.15.", "The resistivity times λ is 11.6 × 10⁻¹⁶ Ω m² along a, 14.2 along b and 16.2 along c, with a harmonic mean of 13.8.", "The remaining notes are on the crystal's structure and ground state.", "Another structure of this formula, a measured one (COD 1510041) in space group Pmmn, lies 70 meV per atom below the crystal."]}, "run_times": {"this_property": ["r²SCAN single point with band energies, 3 runs (4 atoms, 540 k-points): from 14 s (bands at 168 k-points) to 20 s (bands at 320 k-points) on 4 vCPUs (AMD EPYC), summing to 53 s.", "BoltzTraP2, band interpolation and Boltzmann transport, 2 runs (4 atoms, 3 bands): 8 s (168 irreducible k-points) and 9 s (415 irreducible k-points) on 4 vCPUs (AMD EPYC).", "Together these used 4.7 vCPU-minutes."]}}